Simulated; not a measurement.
{"material": "amorphous In₂Ti₂O₇ on 4H-SiC", "family": "amorphous insulators on GaN and silicon carbide", "design": {"channel": "4H-SiC", "host": "Ti", "guest": "In", "share": 0.5, "nitrogen": 0}, "what": "one cell of amorphous In₂Ti₂O₇", "formula": "In20Ti20O70", "method": "Quenched from the melt with the learned potential PET-MAD, which also gave the vibrations, and relaxed with its cell in r²SCAN (our DFT code). The gap with vibrations is from one snapshot, so its difference from the gap at rest is noisy. A gap is at Γ. It passes over one filled level for every 20 anions, and up to as many empty ones that are spread over fewer than ten atoms. The optical permittivity is from r²SCAN in VASP.", "check_against_measurements": {"summary": "Barriers for holes were compared with 18 photoemission values from three groups, mostly of simple oxides on GaN. A change of insulator within one group's values was 0.63 eV off, against 1.03 eV for predicting no change, but among the metal oxides alone it was hardly better than predicting no change. Barriers for electrons failed the same check (1.6 eV off, no better than no change), and oxynitrides, the interface's own dipole and the other properties are unchecked.", "properties": {"barrier for holes": {"bar": "missed, with an error in a change of 0.63 eV, where 0.5 was allowed and predicting no change gives 1.03", "least_change_taken_as_resolved": "0.65 eV"}}, "failed": {"barrier for electrons": "an error in a change of 1.63 eV, against a bar of 0.50 and 1.60 for predicting no change"}}, "known_limit": "Against 12 measured cases on GaN and SiC, ten of this method's conduction edges were within about 0.8 eV, as often high as low. MgO's was about 3 eV too low, and that of an oxide of Al and Ti 1.5 eV too high. So a change in the barrier for electrons between insulators was no better than predicting none.", "caveats": ["By our own rule, a cell is partly crystallised if its cations' strongest Bragg peak is over half a perfect crystal's. Glassy ones have 0.15 to 0.4 of it, and some lie between.", "The hybrid's gaps of these glasses can miss those of real films by about 2 eV either way. Silica's is 9.9 eV against a measured 8.9 (Afanas'ev and Stesmans, 2000), and MgO's barriers on GaN are 2.3 eV for holes and 0.1 for electrons, against a measured 1.2 and 2.8 (Supardan and colleagues, 2019)."], "quench_ps": 15.0, "partly_crystallised": false, "density_g_cm3": 5.058, "optical_permittivity_zz": 4.57, "gap_ev": {"r2scan": 3.074, "hse06": 4.121, "dielectric_dependent_pbe0": 4.571, "dielectric_dependent_pbe0_with_vibrations": 4.402}, "cations": {"In": {"anions_around": 5.45, "median_bond_angstrom": 2.134}, "Ti": {"anions_around": 5.6, "median_bond_angstrom": 1.934}}, "largest_force_left_ev_angstrom": 0.04, "structure_from_learned_potential": {"lattice_angstrom": [[11.279, 0.0, 0.0], [0.0, 11.279, 0.0], [0.0, 0.0, 11.279]], "sites_fractional": [["In", 0.1775, 0.146, 0.8288], ["O", 0.3935, 0.0389, 0.4198], ["O", 0.3817, 0.8592, 0.9833], ["Ti", 0.7464, 0.416, 0.1214], ["O", 0.9607, 0.6272, 0.7255], ["Ti", 0.0399, 0.2501, 0.4472], ["O", 0.297, 0.2816, 0.7855], ["O", 0.7748, 0.0313, 0.6668], ["Ti", 0.5249, 0.821, 0.6956], ["O", 0.1144, 0.3096, 0.5913], ["O", 0.6794, 0.4794, 0.9846], ["O", 0.8121, 0.5545, 0.2157], ["O", 0.5465, 0.1376, 0.6633], ["Ti", 0.5353, 0.5641, 0.7927], ["O", 0.7686, 0.0561, 0.9222], ["In", 0.9835, 0.5158, 0.268], ["O", 0.3733, 0.3424, 0.0231], ["Ti", 0.7543, 0.4013, 0.855], ["O", 0.8808, 0.4343, 0.5856], ["O", 0.6497, 0.7562, 0.08], ["Ti", 0.4866, 0.0079, 0.2876], ["O", 0.189, 0.4737, 0.77], ["O", 0.3815, 0.8957, 0.6923], ["Ti", 0.8965, 0.5872, 0.5794], ["O", 0.0291, 0.3651, 0.3464], ["In", 0.7942, 0.6958, 0.8256], ["O", 0.4809, 0.849, 0.2515], ["In", 0.2812, 0.6218, 0.7018], ["O", 0.2552, 0.6399, 0.3669], ["Ti", 0.2616, 0.9674, 0.0569], ["O", 0.926, 0.1854, 0.55], ["O", 0.2074, 0.0519, 0.6465], ["Ti", 0.2574, 0.4092, 0.9178], ["In", 0.402, 0.5385, 0.4194], ["Ti", 0.1433, 0.7112, 0.4418], ["O", 0.0209, 0.9099, 0.6175], ["In", 0.9292, 0.295, 0.6936], ["In", 0.9465, 0.0084, 0.9065], ["O", 0.6722, 0.2222, 0.4579], ["O", 0.767, 0.6047, 0.4578], ["O", 0.6088, 0.5192, 0.203], ["O", 0.8989, 0.6615, 0.9736], ["In", 0.4441, 0.1711, 0.0439], ["O", 0.9278, 0.8884, 0.131], ["O", 0.4625, 0.6622, 0.6762], ["Ti", 0.6755, 0.5065, 0.3584], ["In", 0.5848, 0.3115, 0.5979], ["O", 0.9744, 0.1444, 0.0399], ["O", 0.7932, 0.7387, 0.6267], ["O", 0.5872, 0.839, 0.5512], ["In", 0.3094, 0.6862, 0.9999], ["In", 0.9454, 0.0647, 0.1975], ["O", 0.5843, 0.185, 0.908], ["In", 0.4525, 0.4457, 0.1469], ["O", 0.4002, 0.5558, 0.8877], ["O", 0.9579, 0.0883, 0.3733], ["In", 0.7836, 0.0785, 0.4775], ["O", 0.1725, 0.163, 0.4021], ["O", 0.792, 0.2911, 0.9888], ["O", 0.1264, 0.9682, 0.8873], ["O", 0.0129, 0.6107, 0.4623], ["Ti", 0.9712, 0.2998, 0.9896], ["Ti", 0.0812, 0.838, 0.1961], ["O", 0.4235, 0.632, 0.1392], ["O", 0.1963, 0.7201, 0.8357], ["O", 0.638, 0.0404, 0.3365], ["O", 0.9381, 0.3982, 0.1115], ["O", 0.7415, 0.3631, 0.2977], ["Ti", 0.7089, 0.7686, 0.4566], ["In", 0.3893, 0.0654, 0.6026], ["O", 0.3558, 0.4022, 0.3], ["O", 0.7732, 0.1452, 0.1884], ["O", 0.7338, 0.2785, 0.7413], ["O", 0.8165, 0.8952, 0.4746], ["O", 0.5172, 0.4247, 0.7245], ["Ti", 0.5526, 0.7129, 0.2169], ["O", 0.9229, 0.4127, 0.8554], ["In", 0.3411, 0.231, 0.3694], ["In", 0.0484, 0.5911, 0.8826], ["O", 0.3044, 0.0923, 0.9524], ["In", 0.8287, 0.7265, 0.1401], ["O", 0.1176, 0.8604, 0.3655], ["In", 0.1829, 0.8775, 0.7312], ["O", 0.5786, 0.037, 0.0844], ["O", 0.2041, 0.7486, 0.5871], ["O", 0.3703, 0.26, 0.5522], ["O", 0.5839, 0.9531, 0.8034], ["Ti", 0.8625, 0.8902, 0.6483], ["O", 0.7135, 0.5352, 0.7689], ["O", 0.3076, 0.4933, 0.57], ["Ti", 0.6997, 0.1497, 0.0337], ["O", 0.5666, 0.4351, 0.4569], ["O", 0.8768, 0.8658, 0.8109], ["O", 0.9942, 0.1753, 0.8165], ["O", 0.1264, 0.9979, 0.1599], ["Ti", 0.6543, 0.0983, 0.7803], ["O", 0.0189, 0.6868, 0.222], ["O", 0.6148, 0.2939, 0.1273], ["In", 0.5634, 0.8794, 0.9757], ["O", 0.1959, 0.8018, 0.0938], ["O", 0.486, 0.1908, 0.2614], ["In", 0.1014, 0.0064, 0.4808], ["O", 0.1858, 0.5357, 0.0001], ["O", 0.5487, 0.6467, 0.3764], ["O", 0.358, 0.0348, 0.1657], ["Ti", 0.2596, 0.3538, 0.6434], ["O", 0.1349, 0.3108, 0.9574], ["O", 0.6047, 0.7332, 0.8314], ["Ti", 0.6523, 0.2129, 0.2885], ["O", 0.7149, 0.7704, 0.2959]]}, "structure_after_r2scan": {"lattice_angstrom": [[11.119, -0.143, -0.046], [-0.143, 11.508, -0.233], [-0.046, -0.233, 11.227]], "sites_fractional": [["In", 0.1834, 0.1477, 0.8277], ["O", 0.3925, 0.0418, 0.4178], ["O", 0.3798, 0.8584, 0.9776], ["Ti", 0.7556, 0.4081, 0.1239], ["O", 0.963, 0.6325, 0.728], ["Ti", 0.0367, 0.2456, 0.4427], ["O", 0.2998, 0.2848, 0.787], ["O", 0.7752, 0.0365, 0.6668], ["Ti", 0.5127, 0.8189, 0.6993], ["O", 0.1137, 0.3019, 0.5934], ["O", 0.6943, 0.4781, 0.9966], ["O", 0.8231, 0.5527, 0.2138], ["O", 0.5476, 0.1386, 0.6617], ["Ti", 0.5252, 0.5667, 0.79], ["O", 0.7677, 0.0581, 0.9166], ["In", 0.9912, 0.5109, 0.2761], ["O", 0.3774, 0.3422, 0.0228], ["Ti", 0.761, 0.4082, 0.8589], ["O", 0.8779, 0.4422, 0.5955], ["O", 0.64, 0.7579, 0.0833], ["Ti", 0.4818, 0.0084, 0.2852], ["O", 0.1974, 0.4713, 0.769], ["O", 0.3722, 0.897, 0.6851], ["Ti", 0.9032, 0.5886, 0.5767], ["O", 0.0343, 0.3586, 0.3463], ["In", 0.7946, 0.6994, 0.8192], ["O", 0.4799, 0.8506, 0.261], ["In", 0.254, 0.6225, 0.6814], ["O", 0.2761, 0.6468, 0.3752], ["Ti", 0.2577, 0.9647, 0.049], ["O", 0.9062, 0.2049, 0.5371], ["O", 0.208, 0.0556, 0.6458], ["Ti", 0.2638, 0.4105, 0.916], ["In", 0.4089, 0.536, 0.4295], ["Ti", 0.1453, 0.7087, 0.4206], ["O", 0.0139, 0.9242, 0.6154], ["In", 0.9306, 0.3007, 0.6918], ["In", 0.9449, 0.0195, 0.8867], ["O", 0.666, 0.2236, 0.4573], ["O", 0.7749, 0.6028, 0.4531], ["O", 0.6076, 0.5145, 0.2071], ["O", 0.897, 0.6671, 0.9724], ["In", 0.447, 0.175, 0.0502], ["O", 0.926, 0.8717, 0.1567], ["O", 0.4417, 0.6625, 0.6833], ["Ti", 0.6777, 0.5021, 0.3577], ["In", 0.5831, 0.3127, 0.6003], ["O", 0.9768, 0.1413, 0.0388], ["O", 0.7961, 0.7356, 0.6211], ["O", 0.5839, 0.8295, 0.5608], ["In", 0.3105, 0.6874, 0.9965], ["In", 0.9494, 0.0567, 0.1953], ["O", 0.5837, 0.1808, 0.9111], ["In", 0.4403, 0.459, 0.1475], ["O", 0.4108, 0.5502, 0.9047], ["O", 0.9593, 0.0787, 0.3764], ["In", 0.7767, 0.0765, 0.4757], ["O", 0.1733, 0.1625, 0.3979], ["O", 0.7972, 0.289, 0.9834], ["O", 0.125, 0.9723, 0.8804], ["O", 0.0235, 0.5954, 0.4615], ["Ti", 0.9763, 0.295, 0.9914], ["Ti", 0.0846, 0.8335, 0.1987], ["O", 0.4173, 0.638, 0.1469], ["O", 0.1945, 0.7188, 0.8312], ["O", 0.6395, 0.0439, 0.3317], ["O", 0.9448, 0.3928, 0.1173], ["O", 0.7473, 0.3642, 0.3014], ["Ti", 0.702, 0.7556, 0.4601], ["In", 0.3896, 0.0637, 0.6014], ["O", 0.3554, 0.4031, 0.3017], ["O", 0.7832, 0.1474, 0.1905], ["O", 0.73, 0.2884, 0.7434], ["O", 0.8008, 0.8935, 0.476], ["O", 0.4987, 0.4311, 0.7131], ["Ti", 0.5502, 0.7175, 0.2258], ["O", 0.9315, 0.4172, 0.8598], ["In", 0.342, 0.2359, 0.3685], ["In", 0.0471, 0.5904, 0.8858], ["O", 0.3049, 0.0939, 0.9557], ["In", 0.8183, 0.7176, 0.1371], ["O", 0.1349, 0.8645, 0.3636], ["In", 0.178, 0.8759, 0.7268], ["O", 0.5835, 0.0377, 0.0844], ["O", 0.1815, 0.7522, 0.5798], ["O", 0.376, 0.2619, 0.552], ["O", 0.5759, 0.9541, 0.8032], ["Ti", 0.856, 0.8946, 0.6417], ["O", 0.7029, 0.5357, 0.7808], ["O", 0.2923, 0.4872, 0.5601], ["Ti", 0.705, 0.1491, 0.0366], ["O", 0.5696, 0.4374, 0.4601], ["O", 0.8696, 0.8688, 0.806], ["O", 0.9965, 0.1828, 0.8123], ["O", 0.126, 0.9924, 0.1572], ["Ti", 0.6495, 0.0957, 0.7821], ["O", 0.0563, 0.6802, 0.2492], ["O", 0.6246, 0.2849, 0.1275], ["In", 0.565, 0.8806, 0.9761], ["O", 0.1886, 0.8016, 0.0805], ["O", 0.4852, 0.1906, 0.2586], ["In", 0.1089, 0.007, 0.4773], ["O", 0.1874, 0.5372, 0.9973], ["O", 0.5529, 0.6518, 0.3869], ["O", 0.3594, 0.0276, 0.1621], ["Ti", 0.2632, 0.3525, 0.643], ["O", 0.1399, 0.3122, 0.9593], ["O", 0.6019, 0.7373, 0.8281], ["Ti", 0.6555, 0.2129, 0.29], ["O", 0.7152, 0.7599, 0.2961]]}, "run_times": ["r²SCAN and HSE06 on the channel's crystal in our DFT code (8 atoms): 8 s on 16 vCPUs (Intel Xeon).", "melt, quench and vibrations of the glass with PET-MAD, 6 runs (110 atoms): 2,303 to 4,123 s each on 4 vCPUs (AMD EPYC).", "r²SCAN relaxation of the glass in our DFT code, 6 runs (110 atoms): 194 to 642 s each on 16 vCPUs (AMD EPYC).", "levels of the glass in our DFT code, once with HSE06 and twice with dielectric-dependent PBE0, 6 runs (110 atoms): 297 to 494 s each on 16 vCPUs (AMD EPYC).", "melt and quench of the insulator on the channel with PET-MAD, 10 runs (279 atoms): 996 to 2,407 s each on 16 vCPUs (AMD EPYC, Intel Xeon).", "r²SCAN relaxation of the stack in our DFT code, 10 runs (375 atoms): 235 to 937 s each on 16 vCPUs (Intel Xeon)."]}